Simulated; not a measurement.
{"material": "amorphous Ta₆₁Co₂₂Al₉Si₈", "nominal_atomic_percent": {"Al": 9.0, "Co": 22.0, "Si": 8.0, "Ta": 61.0}, "how_its_cells_were_made": "The learned potential PET-OMat-S 1.0 cooled 6 melts of about 100 atoms (starting temperature 2800 to 3300 K) at 31 to 37 K/ps, with its pressure corrected to DFT's, to 45% of their starting temperature, and then to 300 K in a few ps. VASP, in r²SCAN at one k-point, with collinear spin from a ferromagnetic start, then relaxed each glass's atoms and volume at 0 K. So fast a quench leaves more disorder than a real glass has, and the composition may really crystallise or unmix.", "cell": "Number 1 of 6. One cell's values scatter about the glass's.", "atoms_in_the_cell": {"Al": 9, "Co": 22, "Si": 8, "Ta": 61}, "structure": {"method": "A learned potential's quench, relaxed in r²SCAN by VASP.", "cubic_cell_side_angstrom": 11.653, "positions_angstrom": {"Al": [[9.66, 11.62, 8.38], [11.49, 7.86, 5.68], [5.62, 3.63, 7.32], [4.92, 5.78, 2.54], [8.14, 4.93, 8.18], [6.91, 10.8, 7.6], [4.77, 5.92, 6.39], [4.29, 8.23, 5.56], [0.17, 1.93, 0.29]], "Co": [[4.59, 9.93, 7.28], [9.06, 1.11, 6.26], [1.71, 1.58, 2.12], [3.61, 6.35, 4.2], [4.77, 0.61, 10.44], [8.38, 9.34, 9.15], [9.02, 7.19, 7.73], [10.74, 1.47, 4.41], [2.47, 0.03, 7.15], [11.53, 5.46, 4.65], [11.57, 1.43, 9.63], [7.7, 3.18, 6.3], [3.91, 1.47, 3.87], [0.13, 3.83, 10.46], [10.88, 5.73, 7.01], [3.36, 9.19, 0.34], [3.42, 4.59, 7.97], [0.65, 10.16, 3.9], [9.63, 9.55, 1.47], [9.53, 4.82, 3.14], [7.04, 5.66, 6.35], [7.19, 9.42, 2.43]], "Si": [[1.61, 5.67, 3.23], [5.3, 2.8, 2.42], [1.0, 6.87, 8.12], [0.54, 6.43, 0.05], [0.98, 3.45, 5.34], [7.77, 4.64, 4.48], [3.89, 7.39, 10.69], [7.78, 9.19, 0.0]], "Ta": [[3.59, 7.53, 8.18], [0.64, 9.08, 1.35], [1.5, 0.9, 4.49], [6.59, 1.95, 0.37], [8.87, 9.38, 6.4], [3.17, 2.58, 6.35], [5.73, 0.12, 2.94], [5.39, 10.54, 0.52], [10.2, 7.94, 11.34], [1.73, 11.3, 11.51], [7.41, 11.42, 10.25], [2.42, 5.33, 10.05], [11.09, 6.75, 2.5], [6.58, 7.91, 7.3], [2.73, 6.98, 1.32], [3.42, 10.27, 9.47], [4.68, 8.8, 2.92], [6.65, 7.13, 4.13], [10.51, 10.8, 10.95], [10.01, 4.93, 0.5], [2.3, 1.97, 9.57], [7.55, 4.31, 10.81], [4.71, 0.76, 7.99], [6.49, 9.83, 4.96], [7.36, 1.9, 8.44], [5.96, 7.23, 0.56], [5.52, 5.85, 9.23], [9.32, 2.43, 1.68], [1.63, 4.2, 0.83], [10.0, 3.59, 5.57], [11.26, 0.0, 2.19], [11.19, 10.75, 6.0], [9.68, 8.98, 3.79], [0.28, 1.54, 7.02], [2.8, 10.87, 2.37], [9.92, 3.02, 8.32], [6.03, 1.21, 5.66], [11.63, 3.36, 2.92], [4.9, 3.06, 9.82], [10.78, 8.84, 8.38], [0.86, 4.03, 7.98], [9.18, 6.58, 5.26], [3.65, 1.68, 0.76], [1.84, 9.17, 6.89], [8.84, 11.45, 4.03], [2.9, 3.55, 3.41], [5.37, 4.0, 4.67], [10.66, 5.81, 9.5], [8.4, 7.14, 1.8], [8.19, 11.52, 1.28], [0.81, 11.04, 8.83], [2.08, 5.86, 5.95], [4.6, 4.54, 0.31], [7.22, 4.57, 1.93], [3.69, 10.82, 5.06], [9.29, 1.88, 10.71], [7.66, 2.2, 3.69], [1.33, 8.42, 10.18], [7.94, 7.01, 10.07], [5.78, 8.98, 9.81], [2.03, 8.27, 3.98]]}}, "density": {"method": "The volume that VASP's r²SCAN gave after the learned potential's quench.", "known_error": "Against 31 measured amorphous metals it was 3% high on average, and its root-mean-square error in a change was 9%.", "g_per_cm3": 13.4}}